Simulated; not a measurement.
{"formula": "CuAu2Zn3", "space_group": "Cmmm", "property": "optical response and colour of a metal", "method": {"name": "r²SCAN", "program": "dft", "known_error": "In our tests on 21 metals, its reflectance near 633 nm missed the measured one by 4 percentage points in the median, but by 19 to 28 in copper, TiN and AuAl₂, and in an earlier test by 38 in VN."}, "notes": ["The spectrum is that of independent particles, without local fields or spin–orbit coupling. The free electrons' damping isn't calculated, but taken as 0.1 eV. The transitions between bands are smeared by 0.1 eV, and their lifetimes, which would smooth peaks and dips, are left out.", "A reflectance is a flat surface's at normal incidence, and the colour is that of its mirror reflection in daylight. They and ε are means over polarisations. The film is free-standing and has that mean ε, and the sunlight is AM1.5G. The sphere is far smaller than the wavelength, and a value for a range is a mean over photon energy.", "r²SCAN puts the filled d bands of Au too high, so any transitions from them begin too low, in a true metal by some tenths of an eV.", "The lowest plasmon is taken as the first energy at which ε₁ rises through zero with an ε₂ under 2, or under 5 if that zero is sharp."], "values": {"unscreened_plasma_energy_of_free_electrons_eV": 8.7, "least_unscreened_plasma_energy_over_polarisations_eV": 8.59, "polarisation_of_plasmon_and_onset": "none, as they are those of the mean ε", "lowest_plasmon_eV": null, "interband_onset_eV": null, "reflectance_percent": {"450 nm": 63, "550 nm": 72, "633 nm": 76, "650 nm": 77}, "permittivity_at_633_nm": {"ε1": -16, "ε2": 12}, "interband_ε2": {"0.5 eV": 76, "0.75 eV": 27, "1 eV": 12, "1.25 eV": 7.6, "1.5 eV": 6.7, "2 eV": 11, "3 eV": 8.7, "5 eV": 4.5}, "plasmonic_quality_−ε1/ε2_at_633_nm": 1.3, "colour_CIELAB": {"L*": 88, "a*": 1, "b*": 8, "C*": 8}, "sunlight_absorbed_by_an_opaque_piece_percent": 19, "daylight_through_a_10_nm_film_percent": 31, "width_of_hyperbolic_range_eV": 0.0, "absorption_of_a_small_sphere_in_water_um2_per_um3": {"400 to 700 nm": 20, "700 to 1350 nm": 1.7}, "mean_interband_ε2_from_800_to_2500_nm": 19}, "structure": {"cell": {"a": 4.058, "b": 12.234, "c": 3.54}, "sites": [["Cu", "2a", 0, 0, 0], ["Au", "4i", 0, 0.3381, 0], ["Zn", "2c", 0.5, 0, 0.5], ["Zn", "4j", 0, 0.1589, 0.5]], "relaxed_in": "r²SCAN", "starting_structure": "a calculated one from the Alexandria database"}, "ground_state": {"method": "r²SCAN", "program": "dft", "energy_above_hull_meV_per_atom": 16, "magnetic_order": "none"}, "notes_on_the_results": {"notes": ["The free electrons' plasma energy is 8.70 eV (8.8 along a, 8.6 along b and 8.7 along c). The mean ε₁ first rises through zero at 10.95 eV, but with an ε₂ of 2.0 that is too damped to count as a plasmon. With such a loss a zero counts only if its width is under a fifth of its energy, and this one's width is more than that energy. The mean ε has no plasmon up to 20 eV.", "Up to 8 eV, the mean ε₂ of the transitions between bands has a local peak of 11 at 2.0 eV. It is already over 1 at 0.3 eV, the lowest energy that is looked at, so no onset is given.", "The absorption of a small sphere of it in water has no strong, clear peak between 0.5 and 5 eV, but rises to 112 μm² per μm³ by 5 eV. The sphere's plasmon needs ε₁ near −3.5 and a small ε₂."]}, "run_times": {"this_property": ["r²SCAN single point with independent-particle optics (6 atoms, 648 k-points, 76 bands, k·p interpolation between the k-points): 69 s on 4 vCPUs (AMD EPYC)."]}}